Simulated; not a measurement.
{"formula": "Ba2TiMoO6", "space_group": "I4/mmm", "property": "magnetic ordering temperature, exchange couplings and magnons", "method": {"name": "r²SCAN linear response, with a classical Monte Carlo", "program": "The DFT code and UppASD 6.0.2", "known_error": "On insulators it came within a fifth of the measured ordering temperature for 10 of 16 in our first test, but within a quarter for only 3 of 11 in a second, where it gave 0.5 to 5 times the measured one."}, "notes": ["The spins are turned slightly, with all the electrons free to relax, and the energy is mapped on E = −Σ J e·e over pairs of unit vectors, so a positive J favours parallel spins.", "The response is on a k-mesh of 432 points, with 212 empty bands and a smearing of 0.1 eV.", "The response leaves out the U with which the crystal was relaxed.", "The Curie–Weiss temperature is much rougher than an ordering temperature, and can have the wrong sign where couplings compete.", "The remaining notes are on the crystal's structure and ground state.", "The gap in r²SCAN+U may be too narrow, but a U on Mo or W can also open a gap in a crystal that is really a metal.", "r²SCAN+U can choose the wrong magnetic order, or give one to a crystal that really has none.", "With a U, an order of the d orbitals can distort a crystal far more than it really does."], "caution": "Some of these results are doubtful; see the notes after them.", "values": {"neel_temperature_K": null}, "structure": {"cell": {"a": 5.681, "c": 8.179}, "sites": [["Ba", "4d", 0, 0.5, 0.25], ["Ti", "2a", 0, 0, 0], ["Mo", "2b", 0, 0, 0.5], ["O", "4e", 0, 0, 0.241], ["O", "8h", 0.2487, 0.2487, 0]], "relaxed_in": "r²SCAN+U (U = 1.4 eV on Ti and 2.7 eV on Mo)", "starting_structure": "a calculated one from the Open Quantum Materials Database"}, "ground_state": {"method": "r²SCAN+U", "program": "dft", "energy_above_hull_meV_per_atom": 6, "magnetic_order": "antiferromagnetic"}, "notes_on_the_results": {"notes": ["Since this calculation closes the gap, none of the figures below is given as a value.", "In this calculation it is a metal, although the ground state has a gap, so what follows are a metal's couplings and may be far from the insulator's. Its spins are Mo 1.70 μB, with what they induce around them.", "The chief couplings in meV, each with the first atom's number of such neighbours and how their spins lie: Mo–Mo +8.4 (4 at 5.68 Å, parallel), −10.0 (8 at 5.73 Å, opposed), −1.3 (4 at 8.03 Å, parallel), −5.6 (2 at 8.18 Å, parallel).", "All of one atom's couplings add up to: Mo +96.0 meV. In such a sum each counts as positive where it favours this order. The model fades them out between 7 and 14 Å, and each sum is of the faded ones, though the chief couplings are given whole. In the model, parallel spins lie 78 meV per spin above this order, with the structure held.", "In the model this order is stable against every small turn, so no spiral, canting or other order lies lower.", "In a classical Monte Carlo (UppASD) it orders at 274 K, against 371 K in mean field. The Curie–Weiss temperature is −232 K.", "Magnons, by UppASD's linear spin-wave theory without anisotropy: their band is 167 meV wide, and long waves travel at 47 km/s. The higher magnons would be broadened by the electrons' spin flips.", "The remaining notes are on the crystal's structure and ground state.", "The crystal's relaxation began in space group Fm-3m with 10 atoms in the primitive cell, and didn't keep that symmetry."]}, "run_times": {"this_property": ["r²SCAN single point (20 atoms, 64 k-points, spin-polarised, light settings): 35 s on 4 vCPUs (AMD EPYC).", "r²SCAN single point with exchange couplings (20 atoms, 432 k-points, spin-polarised): 18 min on 16 vCPUs (AMD EPYC).", "UppASD, classical Heisenberg Monte Carlo temperature scan with the model's ground state and spin waves (2 spins and 86 couplings per cell, supercells of some thousands of spins): 16 s on 16 vCPUs (AMD EPYC).", "Together these used 4.8 vCPU-hours."]}}